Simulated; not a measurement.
{"formula": "BaPt3As", "space_group": "Cmcm", "property": "relaxed structure and formation energy", "method": {"name": "r²SCAN", "program": "our DFT code", "known_error": "On compounds other than oxides and halides in our tests, it missed measured formation enthalpies by 0.06 eV per atom and volumes by 1.6% on average. Its competing phases and elements may have used any of our builds. Put on one zero, their energies agreed within 0.13 meV per atom in nine of ten, but about one magnetic run in fifty ended in another state."}, "notes": ["A learned potential took the relaxation's first steps, and DFT finished it. No distortion of lower symmetry was looked for, except any that an order of spins or orbitals brings, so the crystal may be unstable against one.", "The values with spin–orbit coupling rest on a further run, with no atom moved. All the others leave it out. In our tests on six compounds, our DFT code and VASP differed by 0.01 eV per atom on average in the coupling's effect on the formation energy.", "The hull is built from a list of measured and predicted phases of these elements, in the same method. Most of those were relaxed by a learned potential and then loosely by DFT, which in a few left the potential's cell as it was.", "In our tests the cohesive energies of 22 transition metals missed by 0.4 eV per atom on average, and a compound carries its elements' errors in proportion.", "The states at the Fermi level are averaged over about 0.1 eV.", "A label such as Pt1 counts that element's sites, in the structure's order.", "The formation energy is relative to bcc Ba, fcc Pt and black As (not its usual form).", "Our list of phases has no other structure of this formula, so none was compared."], "structure": {"cell": {"a": 6.388, "b": 10.764, "c": 5.929}, "sites": [["Ba", "4c", 0, 0.2411, 0.25], ["Pt", "4c", 0, 0.685, 0.25], ["Pt", "8e", 0.2839, 0, 0], ["As", "4c", 0, 0.9096, 0.25]], "relaxed_in": "r²SCAN", "before_relaxation": {"source": "a calculated one from the Alexandria database", "space_group": "Cmcm", "cell": {"a": 6.434, "b": 10.835, "c": 6.018}, "sites": [["Ba", "4c", 0, 0.2411, 0.25], ["Pt", "4c", 0, 0.6825, 0.25], ["Pt", "8e", 0.2829, 0, 0], ["As", "4c", 0, 0.9082, 0.25]]}}, "values": {"formation_energy_eV_per_atom": -0.721, "energy_above_hull_meV_per_atom": 65, "cohesive_energy_eV_per_atom": 5.11, "band_gap_eV": 0.0, "states_at_fermi_level_per_eV_per_atom": 0.49, "unenhanced_sommerfeld_coefficient_mJ_per_K2_per_mol_of_atoms": 1.15, "density_g_per_cm3": 12.99, "volume_Å3_per_atom": 20.39, "magnetic_order": "none", "formation_energy_with_spin_orbit_eV_per_atom": -0.679, "band_gap_with_spin_orbit_eV": 0.0, "states_at_fermi_level_with_spin_orbit_per_eV_per_atom": 0.47, "dimensions_of_bonding": 3, "is_polar": false, "nearest_neighbours_Å": {"Pt–As": 2.42, "Ba–Pt": 3.07}, "neighbours": {"Ba": "12 Pt at 3.07 to 3.50 Å and 5 As (2 at 3.38, 1 at 3.57 and 2 at 3.67 Å)", "Pt1": "1 As at 2.42 Å, 4 Pt at 2.84 Å and 4 Ba (2 at 3.07 and 2 at 3.25 Å)", "Pt2": "2 As at 2.54 Å, 5 Pt (1 at 2.76, 2 at 2.84 and 2 at 2.96 Å) and 4 Ba (2 at 3.44 and 2 at 3.50 Å)", "As": "5 Pt (1 at 2.42 and 4 at 2.54 Å) and 5 Ba (2 at 3.38, 1 at 3.57 and 2 at 3.67 Å)"}, "lowest_mixture_of_other_formulas": [{"formula": "Ba2Pt8As", "space_group": "Amm2", "share_of_atoms": 0.667, "formation_energy_eV_per_atom": -0.677, "structure_is_by_analogy": true}, {"formula": "BaPtAs", "space_group": "P2_13", "share_of_atoms": 0.2, "formation_energy_eV_per_atom": -1.157, "structure_is_from": "the Materials Project"}, {"formula": "BaPt4As6", "space_group": "C2/c", "share_of_atoms": 0.133, "formation_energy_eV_per_atom": -0.776, "structure_is_from": "the Materials Project"}], "energy_above_that_mixture_meV_per_atom": 65}, "notes_on_the_results": {"notes": ["Through its 5 As, Ba shares edges with 6 Ba, and corners with 8 Ba (Ba–As–Ba 120 to 123°). That count leaves out Pt.", "No lower state came from starting with parallel spins."]}, "run_times": {"relaxation_and_ground_state": ["The learned potential PET-MAD, first guess at the structure, which DFT may not use (10 atoms): 28 s on 4 vCPUs (AMD EPYC).", "Our DFT code, r²SCAN single point, 5 runs (10 atoms): from 13 s to 32 s (both of those: 180 k-points, spin-polarised, light settings) on 4 vCPUs, summing to 1.9 min.", "Our DFT code, r²SCAN relaxation (10 atoms, 200 k-points, 6 steps): 26 s on 16 vCPUs (Intel Xeon).", "Our DFT code, r²SCAN single point with band energies (10 atoms, 240 k-points, bands at 179 k-points): 24 s on 16 vCPUs (Intel Xeon).", "Our DFT code, r²SCAN single point with density of states (10 atoms, 90 k-points, 720-point k-mesh for the density of states): 16 s on 16 vCPUs (Intel Xeon).", "Our DFT code, r²SCAN+SOC single point with density of states (10 atoms, 90 k-points, 720-point k-mesh for the density of states): 47 s on 16 vCPUs (Intel Xeon).", "Together these used 39 vCPU-minutes."]}}